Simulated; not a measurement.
{"formula": "BaAgScF6", "space_group": "P-31c", "property": "Seebeck coefficient against doping and temperature", "of": {"carriers": "electrons"}, "method": {"name": "Boltzmann equation at a constant relaxation time, on r²SCAN's bands with spin–orbit coupling", "program": "The DFT code and BoltzTraP2 26.3.1", "known_error": "In our only tests with gaps over 1 eV in r²SCAN, on three oxides and TiCoSb, whose gaps reach 2.2 eV, it fell short of all 14 measured coefficients, typically by a third. Our checks add no k-points between the lines that a note describes, so a value can occasionally be off by several times what they show, above all where many bands cross near an edge, as in a supercell."}, "notes": ["Each mass is that of one parabolic band with as many electrons and the same conductivity or Seebeck coefficient.", "The values without an axis are for grains of all orientations side by side.", "While one sign of carrier conducts, the coefficient depends on how the relaxation time changes with energy, and not on its length. The second set of values has scattering in proportion to the density of states, which in doped crystals missed measurements by more, nearly always falling short, and sometimes had the wrong sign.", "The highest power factor is sought among the dopings of 10¹⁷ to 10²¹ per cm³ that give the coefficient the carriers' own sign, and leave the Fermi level within 0.5 eV of the gap.", "Doping only moves the Fermi level in the static crystal's bands, which is crude at 10²¹ per cm³. Phonon drag and polarons are left out, and whether the crystal can be so doped or so heated isn't calculated.", "The remaining notes are on the crystal's structure and ground state.", "r²SCAN puts Cu's and Ag's filled d levels too high, so such a compound's gap is typically 1 to 2 eV too narrow, and can close."], "caution": "Some of these results are doubtful; see the notes after them.", "values": {"net_doping_per_cm3": [1e+18, 1e+19, 1e+20, 1e+21], "seebeck_coefficient_microvolt_per_K": {"300 K": [-437, -244, -86, null], "600 K": [-528, -331, -150, null], "900 K": [-581, -383, -194, -58]}, "seebeck_coefficient_with_scattering_by_density_of_states_microvolt_per_K": {"300 K": [-393, -202, -59, null], "600 K": [-480, -285, -111, null], "900 K": [-531, -334, -150, -25]}, "seebeck_coefficient_by_axis_microvolt_per_K": {"a": {"300 K": [-438, -244, -86, null], "600 K": [-528, -331, -150, null], "900 K": [-581, -384, -196, -60]}, "c": {"300 K": [-437, -244, -86, null], "600 K": [-527, -331, -149, null], "900 K": [-579, -381, -192, -55]}}, "conductivity_over_relaxation_time_1e18_per_ohm_m_s": {"300 K": [0.043, 0.43, 4.2, null], "600 K": [0.042, 0.42, 4.1, null], "900 K": [0.04, 0.4, 4.0, 33]}, "conductivity_over_relaxation_time_by_axis_1e18_per_ohm_m_s": {"a": {"300 K": [0.044, 0.44, 4.3, null], "600 K": [0.043, 0.43, 4.2, null], "900 K": [0.042, 0.42, 4.1, 35]}, "c": {"300 K": [0.04, 0.4, 3.9, null], "600 K": [0.039, 0.39, 3.8, null], "900 K": [0.037, 0.37, 3.6, 28]}}, "fermi_level_above_the_conduction_band_bottom_eV": {"300 K": [-0.07, 0.0, 0.11, null], "600 K": [-0.19, -0.06, 0.1, null], "900 K": [-0.33, -0.15, 0.06, 0.49]}, "conductivity_mass_in_electron_masses": {"300 K": [0.66, 0.66, 0.68, null], "600 K": [0.68, 0.68, 0.69, null], "900 K": [0.7, 0.7, 0.71, 0.85]}, "seebeck_mass_in_electron_masses": {"300 K": [0.65, 0.65, 0.65, null], "600 K": [0.65, 0.65, 0.66, null], "900 K": [0.66, 0.66, 0.66, 0.66]}, "highest_power_factor_over_relaxation_time_1e10_W_per_m_K2_s": {"300 K": 3.3, "600 K": 9.2, "900 K": 16}, "doping_at_that_power_factor_per_cm3": {"300 K": 4e+19, "600 K": 1e+20, "900 K": 2e+20}, "seebeck_coefficient_at_that_power_factor_microvolt_per_K": {"300 K": -133, "600 K": -134, "900 K": -142}, "gap_of_these_bands_eV": 3.61}, "structure": {"cell": {"a": 5.916, "c": 10.698}, "sites": [["Ag", "2c", "1/3", "2/3", 0.25], ["Ba", "2b", 0, 0, 0], ["Sc", "2d", "2/3", "1/3", 0.25], ["F", "12i", 0.0542, 0.3837, 0.6423]], "relaxed_in": "r²SCAN", "starting_structure": "a calculated one from the Alexandria database"}, "ground_state": {"method": "r²SCAN", "program": "dft", "energy_above_hull_meV_per_atom": 68, "magnetic_order": "none"}, "notes_on_the_results": {"notes": ["The bands have a gap of 3.61 eV, against a gap of 3.70 eV without spin–orbit coupling.", "Within 0.3 eV of their bottom, the conduction bands have minima at Γ (one valley).", "The sums count the calculated bands' states within 1.2 eV of the band edges, with BoltzTraP2's limit on the Fermi function's argument (fd._FD_XMAX) set to 60. For the second set, our script finds the mean squared velocity at each energy in bins of 0.005 meV, on up to eight randomly shifted k-meshes.", "BoltzTraP2 interpolated the bands from 228 k-points that symmetry leaves distinct, and misses further points near the edges by about 1 meV. The crystal's lattice planes lie up to 10.7 Å apart, so each k-point near a band edge was put on a line of 16 across the zone, at right angles to those planes. As a check, the sums were repeated with lines of half as many, and with a Fourier series that is smoother from one line to the next, each time with other random shifts. That changes the given tables of Seebeck coefficients and conductivities by 3% or less, with a coefficient's size taken as at least 86 μV/K and at most 500.", "A null Seebeck coefficient at one doping is where the Fermi level would lie over 0.5 eV beyond the gap, which wasn't calculated."]}, "run_times": {"this_property": ["r²SCAN+SOC single point with band energies, 2 runs (18 atoms, 48 k-points): 17 s (bands at 24 k-points) and 31 s (bands at 33 k-points) on 16 vCPUs (Intel Xeon).", "r²SCAN+SOC single point with band energies (18 atoms, 48 k-points, bands at 197 k-points): 2.4 min on 16 vCPUs (Intel Xeon).", "BoltzTraP2, band interpolation and Boltzmann transport, 3 runs (18 atoms, 12 bands): from 7 s (116 irreducible k-points) to 8 s (228 irreducible k-points) on 4 vCPUs (AMD EPYC), summing to 23 s.", "BoltzTraP2, band interpolation and search for valleys (18 atoms, 12 bands, 37 irreducible k-points): 2 s on 4 vCPUs (Intel Xeon).", "Together these used 52 vCPU-minutes."]}}